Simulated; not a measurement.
{"property": "adsorption energy", "adsorbate": "Hf(OiPr)4", "adsorbate_name": "tetraisopropoxohafnium", "adsorbate_formula": "C12H28HfO4", "surface": "TiN(111), with a full layer of O in the places of the next N, and H on one O in three", "series": ["Adsorption of compounds of Hf on TiN(111), with a full layer of O in the places of the next N, and H on one O in three, changing the ligands", "Adsorption of Hf(OiPr)4 on the metals, nitrides and oxides that meet in selective deposition, changing the surface", "Adsorption of Hf(OiPr)4 on TiN(111), changing how the surface is ended"], "definition": "The energy of the slab with one adsorbate, less those of the relaxed clean slab and the free adsorbate, so that a negative one means binding. It has no zero-point, thermal or spin–orbit term.", "method": "Plane-wave PAW DFT, with a dipole correction and Gaussian smearing of 0.2 eV, extrapolated to none. r²SCAN+rVV10 relaxed the slabs at a cutoff of 570 eV with a shifted 2×2 mesh, and their energies are single points with a shifted 3×3 mesh. rev-vdW-DF2 and vdW-DF2 each relaxed the lowest structure and its references again, with no search of its own (so a looser form may be lower in it) and with the slab scaled to its own lattice, at 510 eV (570 for vdW-DF2). The free adsorbate is in a box, at Γ with 0.01 eV of smearing, relaxed from a conformer that the learned potential OrbMol chose. The DFT code's cutoffs are the middle of a smooth edge, and its single points have its search for lower electronic states. The slab's runs have no spin.", "slab": "The slab was cut from the bulk crystal, with 7 atomic layers, of which 4 are Ti. The lowest 3 are held at the bulk's places. A held layer of O covers its back. Its pattern was then repeated in a wider cell. Its cell has 84 Ti, 63 N, 42 O and 7 H, and one adsorbate on one side, which is 0.62 per nm².", "search": "The learned potential PET-MAD with D3 and another learned potential proposed poses from 240 starts and 48 further moves. DFT took a few steps in 10 trials, and went on to relax 4. The search was for the whole molecule, and didn't look for its reactions, whose products may lie much lower. Starts were put in contact, so a barrier may lie between the gas and a structure here.", "known_errors": "This sort of face wasn't checked against measurements. On others r²SCAN+rVV10 mostly bound small adsorbates too strongly, with mean errors of 23% for atoms, radicals and CO on bare metals, 31% for other molecules there and 41% on bare conducting compounds. Against the RPA on its own structures, on Cu, Ru, Mo and TiN, r²SCAN+rVV10 bound molecules more strongly by 0.42 eV on average (44%, in 38 cases), and atoms and radicals by 0.45 eV (12%, in 17). rev-vdW-DF2 did so by 21% and 13%. In 70 random cases, two searches that were at least as thorough as this one differed by over 0.05 eV in five (by up to 1.2 eV, or about 50%), and in a sixth only one of them found a minimum with the molecule whole. So a lower structure is missed in a few per cent or more. In 25 cases, 1.3 to 2 times the area moved the energy by 0.02 eV on average (1%), and 0.19 at most. On ten metallic faces two more held layers moved CO's and O's energies by 0.06 eV on average (2%), and by 0.13 at most.", "notes": ["The full, ordered layer is an idealised ending.", "The energies count from a single molecule, but its vapour can be largely dimers or larger clusters, from which it would bind less strongly."], "adsorption_energy_eV": {"r²SCAN+rVV10": -2.76, "rev-vdW-DF2": -2.44, "vdW-DF2": -2.08}, "agreement": "The 3 functionals agree on the sign. They span 0.68 eV, or 25% of r²SCAN+rVV10's value.", "log10_of_the_desorption_rate_per_s": {"about": "Only an estimate, which takes the binding energy for the barrier. Its prefactor of 1e16 per second is assumed, and could be off by two or three powers of ten. Each 0.1 eV of error in the energy is about another, and r²SCAN+rVV10 mostly binds too strongly, so the true rate is probably higher, and may lie outside the range. A reaction may come first.", "150 °C": {"r²SCAN+rVV10": -17, "range_over_the_functionals": [-17, -9]}, "300 °C": {"r²SCAN+rVV10": -8, "range_over_the_functionals": [-8, -2]}}, "in_r²SCAN+rVV10": {"geometry": {"about": "A bond here is a distance within 0.4 Å of the sum of two covalent radii, or 0.3 Å with H.", "binding": "Its Hf is bonded to 1 O of the surface. It accepts 3 hydrogen bonds.", "bonds_to_the_surface": {"adsorbate Hf (which had bonds to 4 O) to surface O (which had bonds to 3 Ti)": {"ang": [2.2], "bond_index_ICOBI": [0.46]}}, "hydrogen_bonds_ang": [{"surface O–H···O": 1.39}, {"surface O–H···O": 1.44}, {"surface O–H···O": 1.48}], "height_of_its_lowest_O_over_the_outermost_O_ang": 2.24, "its_most_changed_bonds_free_and_adsorbed_ang": {"Hf–O": [[1.919, 2.029], [1.92, 2.004], [1.922, 2.0], [1.92, 1.928]], "C–O": [[1.405, 1.44], [1.404, 1.438], [1.404, 1.438], [1.404, 1.402]]}, "largest_move_in_the_slab_but_for_H_ang": {"O": 0.16}, "shortest_distance_to_its_periodic_images_ang": 5.35}, "parts_of_the_energy_eV": {"straining_the_slab": 0.91, "straining_the_adsorbate": 1.12, "between_its_periodic_images_without_the_slab": -0.01, "joining_the_two_in_those_shapes": -4.78}, "rVV10's_term_within_the_whole_eV": -1.11, "bader_charges_e": {"net_on_the_adsorbate's_atoms": 0.13, "at_its_closest_bonds_before_and_after": {"adsorbate Hf (which had bonds to 4 O)": [2.64, 2.69], "surface O (which had bonds to 3 Ti)": [-1.23, -1.37]}}, "dipole_of_the_free_adsorbate_debye": 0.11, "work_function_clean_and_covered_eV": [3.53, 3.22], "structure": {"about": "In Å, from the slab's nearest atom, with z along the outward normal.", "cell_ang": [[13.688, 0.0, 0.0], [-6.844, 11.855, 0.0], [0.0, 0.0, 34.0]], "adsorbate": ["Hf -0.94 2.51 1.31", "C -1.00 5.60 2.89", "C 0.03 5.53 1.78", "C 1.40 5.99 2.23", "O 0.14 4.19 1.27", "H -1.15 6.64 3.19", "H -0.69 5.03 3.76", "H -1.97 5.21 2.55", "H -0.30 6.15 0.95", "H 1.77 5.37 3.05", "H 1.36 7.03 2.58", "H 2.11 5.95 1.40", "C -1.70 1.21 5.20", "C -0.98 2.42 4.63", "C 0.45 2.54 5.14", "O -0.98 2.38 3.23", "H -2.71 1.14 4.81", "H -1.75 1.27 6.29", "H -1.16 0.29 4.94", "H -1.54 3.32 4.94", "H 0.94 3.40 4.70", "H 1.02 1.65 4.87", "H 0.47 2.65 6.23", "C 0.23 -1.58 2.04", "C 0.57 -0.12 2.23", "C 2.07 0.15 2.15", "O -0.10 0.66 1.22", "H 0.63 -1.98 1.11", "H -0.86 -1.72 2.03", "H 0.64 -2.17 2.86", "H 0.19 0.22 3.19", "H 2.46 -0.17 1.18", "H 2.27 1.22 2.28", "H 2.59 -0.40 2.94", "C -4.44 1.18 2.25", "C -3.94 2.61 2.28", "C -5.04 3.63 2.05", "O -2.93 2.77 1.27", "H -3.62 0.48 2.40", "H -4.90 0.97 1.28", "H -5.19 1.03 3.03", "H -3.45 2.81 3.24", "H -4.62 4.64 1.99", "H -5.76 3.60 2.87", "H -5.57 3.44 1.12"], "nearest_atoms_of_the_slab": ["H 0.00 0.00 0.00", "H -3.56 2.95 -0.01", "H 0.80 4.49 -0.02", "O -0.93 2.46 -0.89", "O 2.99 -0.92 -1.05", "O 0.05 -0.35 -1.00", "O 0.05 7.54 -1.05", "O -3.85 3.03 -1.01", "O 1.04 4.71 -1.00", "O -6.79 3.59 -1.05", "O 1.04 -3.18 -1.05", "O -5.80 0.77 -1.05", "O -1.90 5.27 -1.05", "O 2.99 6.98 -1.05", "O 2.00 1.91 -1.05", "H 4.94 1.34 0.02", "O -2.87 0.22 -1.05", "H -4.82 -2.05 0.02", "Ti 1.40 -1.52 -2.05", "O -4.83 5.85 -1.06", "Ti -5.55 2.45 -2.05", "Ti -1.52 6.92 -2.07", "H -2.89 8.11 0.02", "O -1.90 -2.61 -1.05", "Ti 0.39 1.38 -2.11", "Ti 1.37 6.48 -2.05", "Ti 3.22 0.76 -2.07", "Ti -0.65 4.15 -2.11"]}}, "as_the_other_functionals_relaxed_it": {"rev-vdW-DF2": {"lattice_longer_by_percent": 0.1, "bond_from_its_Hf_to_O_ang": 2.22}, "vdW-DF2": {"lattice_longer_by_percent": 2.5, "bond_from_its_Hf_to_O_ang": 2.32}}, "orbital_levels_from_the_vacuum_eV": {"about": "An empty level within 1.2 eV of the vacuum is left out.", "r²SCAN+rVV10": {"free_adsorbate": {"highest_filled": -6.18}}}, "runs_below": "They are those on the slab with its adsorbate, and any that ran out of memory. The references' had like inputs, and are left out with their warnings. The first steps were stopped after six on purpose, which the DFT code can call a failure.", "run_times": ["run in the DFT code that needed more memory, 2 runs: 260 to 559 s each on 8 vCPUs (AMD EPYC).", "relaxations with a learned potential, and not DFT (241 atoms): 79 s on one shared H100.", "search for poses with the learned potential PET-MAD-S 1.6.0 and D3 (241 atoms): 5,195 s on 16 vCPUs (AMD EPYC).", "r²SCAN+rVV10 first steps from several poses in the DFT code, 3 runs (241 atoms): 1,359 to 2,765 s each on 16 vCPUs (AMD EPYC).", "r²SCAN+rVV10 relaxation, 4 runs (241 atoms): 1,112 to 2,069 s each on 16 vCPUs (AMD EPYC).", "r²SCAN+rVV10 single point, 4 runs (241 atoms): 653 to 1,138 s each on 32 vCPUs (AMD EPYC, Intel Xeon).", "rev-vdW-DF2 relaxation (241 atoms): 1,713 s on 16 vCPUs (AMD EPYC).", "rev-vdW-DF2 single point (241 atoms): 227 s on 32 vCPUs (AMD EPYC).", "vdW-DF2 relaxation (241 atoms): 1,249 s on 16 vCPUs (AMD EPYC).", "vdW-DF2 single point (241 atoms): 296 s on 32 vCPUs (AMD EPYC)."]}